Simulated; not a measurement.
{"formula": "CaLa4Ru2", "space_group": "P2_1/m", "property": "magnetic ground state among collinear orders", "method": {"name": "r²SCAN", "program": "dft", "known_error": "On metals with no moment on V to Ni or in an f shell in our tests, it told rightly whether a magnet has a net moment or is an antiferromagnet in 4 of 7, gave moments to 7 of 18 that have no magnetic order, and made weak magnets' moments several times too large. Its competing phases and elements may have used any of our builds. Put on one zero, their energies agreed within 0.13 meV per atom in nine of ten, but about one magnetic run in fifty ended in another state."}, "notes": ["The moments are spins alone, and a site's is that within a sphere whose radius is about 0.4 of its atom's shortest bond.", "A label such as La1 counts that element's sites, in the structure's order.", "The polarisation is averaged over about 0.1 eV."], "caution": "Some of these results are doubtful; see the notes after them.", "structure": {"cell": {"a": 7.515, "b": 7.023, "c": 9.016, "beta": 110.54}, "sites": [["Ca", "2e", 0.2298, 0.25, 0.2091], ["La", "2e", -0.0066, 0.25, 0.7728], ["La", "2e", 0.6699, 0.25, -0.0059], ["La", "4f", 0.2851, -0.0005, 0.5838], ["Ru", "2e", 0.6469, 0.25, 0.7108], ["Ru", "2e", 0.9244, 0.25, 0.3678]], "relaxed_in": "r²SCAN", "starting_structure": "a calculated one from the Alexandria database"}, "values": {"magnetic_order": "ferromagnetic", "kind_of_order_is_decided_in_this_method": false, "net_moment_μB_per_formula_unit": 0.57, "magnetisation_T": 0.03, "site_moments_μB": {"Ca": 0.03, "La1": 0.04}, "spin_polarisation_at_fermi_level_percent": 1, "list_of_orders": [{"order": "parallel spins", "energy_meV_per_magnetic_atom": 0}, {"order": "no moments", "energy_meV_per_magnetic_atom": 10.9}]}, "ground_state": {"method": "r²SCAN", "program": "dft", "energy_above_hull_meV_per_atom": 78}, "notes_on_the_results": {"notes": ["By their coarse meshes of k-points, the list's energies can be several meV off.", "The magnetic order is undecided, since a rougher run with opposed spins, which are slight within the atomic spheres, ended near or below parallel spins and wasn't followed up. The values are for the lowest of the other states. DFT often gives a metal weak moments that the real one lacks, so this one's may not be real.", "No state is clearly lower than this one, of those found from seven collinear starts. The list's distances and energies, per magnetic atom, are from rougher runs with fewer k-points, on the structure relaxed from parallel spins. With the two compared states relaxed and with the full k-points, the best other state lies 6.1 meV per magnetic atom higher. Most of the moment lies outside the spheres of the atoms that count as magnetic, so these energies aren't couplings between those atoms' spins. One rougher run, whose opposed spins are slight within the atomic spheres, ended 0.1 meV per magnetic atom above parallel spins, and isn't counted among the other states. So parallel spins may lead by less or not at all. The atoms that count as magnetic here are half of the La and half of the Ru."]}}